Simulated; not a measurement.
{"formula": "HgZnS2", "space_group": "Cm", "property": "infrared spectrum", "method": {"name": "r²SCAN, from the harmonic vibrations at Γ and the Born charges", "program": "dft", "known_error": "In our tests of r²SCAN on 200 measured infrared and Raman lines of 41 crystals, half of the frequencies were within 1.6% and nine in ten within 7%, soft ones worst, but no intensity was compared with a measurement."}, "notes": ["By symmetry, the optical modes are 14A′ + 7A″, seen in both Raman and infrared spectra.", "Only a few kinds of bond are examined in naming a mode's motion, so it may also stretch others.", "The lines are at their harmonic, transverse frequencies. Stability away from Γ wasn't calculated. Intensities are areas, averaged over directions and for a mole of the formula as it's written. A relative one has the largest as 100. Brackets give the direction of the field that is absorbed. Only the main shares of the kinetic energy are given.", "The values leave out spin–orbit coupling."], "caution": "Some of these results are doubtful; see the notes after them.", "values": {"infrared_active_lines": 21, "strongest_line_cm-1": 233, "its_intensity_km_per_mol": 398, "total_intensity_km_per_mol": 1327, "highest_polar_longitudinal_frequency_cm-1": 328, "lines": [{"frequency_cm-1": 22, "symmetry": "A″ (∥ b)", "relative_intensity": 0, "raman_active": true, "kinetic_energy": "Hg 94%"}, {"frequency_cm-1": 34, "symmetry": "A′ (⊥ b)", "relative_intensity": 0, "raman_active": true, "kinetic_energy": "Hg 80%"}, {"frequency_cm-1": 43, "symmetry": "A″ (∥ b)", "relative_intensity": 3, "raman_active": true, "kinetic_energy": "Zn 48%, Hg 33%, S 19%"}, {"frequency_cm-1": 54, "symmetry": "A′ (⊥ b)", "relative_intensity": 0, "raman_active": true, "kinetic_energy": "Hg 80%"}, {"frequency_cm-1": 65, "symmetry": "A′ (⊥ b)", "relative_intensity": 4, "raman_active": true, "kinetic_energy": "Zn 51%, Hg 31%, S 18%"}, {"frequency_cm-1": 73, "symmetry": "A″ (∥ b)", "relative_intensity": 0, "raman_active": true, "kinetic_energy": "Zn 78%, S 22%"}, {"frequency_cm-1": 121, "symmetry": "A′ (⊥ b)", "relative_intensity": 6, "raman_active": true, "kinetic_energy": "Hg 42%, Zn 41%, S 16%"}, {"frequency_cm-1": 144, "symmetry": "A′ (⊥ b)", "relative_intensity": 0, "raman_active": true, "kinetic_energy": "Zn 64%, Hg 23%"}, {"frequency_cm-1": 167, "symmetry": "A′ (⊥ b)", "relative_intensity": 1, "raman_active": true, "kinetic_energy": "Zn 82%"}, {"frequency_cm-1": 202, "symmetry": "A″ (∥ b)", "relative_intensity": 86, "raman_active": true, "kinetic_energy": "S 83%"}, {"frequency_cm-1": 216, "symmetry": "A′ (⊥ b)", "relative_intensity": 86, "raman_active": true, "kinetic_energy": "S 78%, Zn 18%"}, {"frequency_cm-1": 224, "symmetry": "A″ (∥ b)", "relative_intensity": 0, "raman_active": true, "kinetic_energy": "S 93%"}, {"frequency_cm-1": 233, "symmetry": "A′ (⊥ b)", "relative_intensity": 100, "raman_active": true, "kinetic_energy": "S 69%, Zn 29%", "motion": "stretches Zn–S"}, {"frequency_cm-1": 249, "symmetry": "A′ (⊥ b)", "relative_intensity": 7, "raman_active": true, "kinetic_energy": "S 84%"}, {"frequency_cm-1": 271, "symmetry": "A″ (∥ b)", "relative_intensity": 19, "raman_active": true, "kinetic_energy": "S 80%, Zn 20%", "motion": "stretches Zn–S"}, {"frequency_cm-1": 272, "symmetry": "A′ (⊥ b)", "relative_intensity": 1, "raman_active": true, "kinetic_energy": "S 92%"}, {"frequency_cm-1": 278, "symmetry": "A″ (∥ b)", "relative_intensity": 2, "raman_active": true, "kinetic_energy": "S 79%, Zn 21%", "motion": "stretches Zn–S"}, {"frequency_cm-1": 289, "symmetry": "A′ (⊥ b)", "relative_intensity": 6, "raman_active": true, "kinetic_energy": "S 89%", "motion": "stretches Zn–S"}, {"frequency_cm-1": 309, "symmetry": "A′ (⊥ b)", "relative_intensity": 4, "raman_active": true, "kinetic_energy": "S 90%", "motion": "stretches Zn–S"}, {"frequency_cm-1": 315, "symmetry": "A′ (⊥ b)", "relative_intensity": 4, "raman_active": true, "kinetic_energy": "S 92%", "motion": "stretches Zn–S"}, {"frequency_cm-1": 322, "symmetry": "A′ (⊥ b)", "relative_intensity": 3, "raman_active": true, "kinetic_energy": "S 95%", "motion": "stretches Zn–S"}]}, "structure": {"cell": {"a": 13.21, "b": 3.96, "c": 6.98, "beta": 99.4}, "sites": [["Hg", "2a", 0, 0, 0], ["Hg", "2a", 0.2428, 0, 0.7271], ["Zn", "2a", 0.4916, 0, 0.4785], ["Zn", "2a", 0.7483, 0, 0.2392], ["S", "2a", 0.1968, 0, 0.0686], ["S", "2a", 0.4386, 0, 0.7799], ["S", "2a", 0.6703, 0, 0.5165], ["S", "2a", 0.9279, 0, 0.317]], "relaxed_in": "r²SCAN", "starting_structure": "a calculated one from the Alexandria database"}, "ground_state": {"method": "r²SCAN", "program": "dft", "energy_above_hull_meV_per_atom": 29, "magnetic_order": "none"}, "notes_on_the_results": {"notes": ["The second strongest line, at 216 cm⁻¹, is 86% as strong as the strongest, so a small error could make them change places.", "The Born charges, as means over directions and each element's atoms, are 2.62 for Hg, 2.12 for Zn and −2.37 for S.", "The remaining notes are on the crystal's structure and ground state.", "Without spin–orbit coupling, a narrow gap in r²SCAN of a compound of Sb, Te, Hg or Tl can be too wide as well as too narrow."]}, "run_times": {"this_property": ["r²SCAN DFPT Γ-point phonons, permittivity and Born charges with their ground state (8 atoms, 128 k-points, further k-points of its own for the field's response): 67 s on 16 vCPUs (AMD EPYC)."]}}